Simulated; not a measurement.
{"formula": "ScWN3", "space_group": "R3c", "property": "lattice thermal conductivity", "of": {"temperature_K": 600}, "method": {"name": "the phonons' Boltzmann equation by relaxation times, with three-phonon and isotope scattering, and wave-like tunnelling between branches, on forces from r²SCAN", "program": "The DFT code and phono3py 4.13, with our own scripts for the force constants", "known_error": "In our tests near 300 K, some in PBEsol, crystals that were too anharmonic for this method or had imaginary modes came out at 0.3 to 4 times the measured value."}, "notes": ["The crystal is taken as perfectly ordered, and any mixing of its elements on one kind of site, as in a solid solution, would usually lower the conductivity, and greatly if their masses differ widely.", "Wavevectors q are in the reciprocal axes of the conventional cell.", "The values leave out spin–orbit coupling.", "The remaining notes are on the crystal's structure and ground state.", "The gap in r²SCAN is typically 20 to 30% too narrow, by our tests.", "With spin–orbit coupling a gap in r²SCAN is usually too narrow, so it needn't be nearer the real one than the gap without."], "caution": "Some of these results are doubtful; see the notes after them.", "values": {"conductivity_W_per_m_K": null}, "structure": {"cell": {"a": 5.318, "c": 14.16}, "sites": [["Sc", "6a", 0, 0, 0], ["W", "6a", 0, 0, 0.2207], ["N", "18b", 0.0545, 0.3402, 0.2782]], "relaxed_in": "r²SCAN", "starting_structure": "a calculated one from the Alexandria database"}, "ground_state": {"method": "r²SCAN", "program": "dft", "energy_above_hull_meV_per_atom": 49, "magnetic_order": "none"}, "notes_on_the_results": {"notes": ["The conductivity isn't settled, since the fitted force constants give imaginary phonons, among them a long sound wave of 10i cm⁻¹ at q = (1/12, 0, 1/3) (in the Brillouin zone of R3c), moving the atoms mostly perpendicular to c, with 69% of its kinetic energy on W, 17% on Sc and 14% on N, which may be the fit's error or a real instability.", "With the imaginary modes simply left out, phono3py gives 4.4 W/(m K) at 600 K, as a mean over directions, with principal values from 3.9 to 4.7. That is by relaxation times and tunnelling, and without four-phonon scattering. It may be far off, and counts as no value. In our test in DFT, five real crystals with modes of up to 110i cm⁻¹ came out at 0.3 to 1.9 times their measured conductivities.", "A separate calculation of its harmonic spectrum, by frozen waves, found no imaginary mode at its own wavevectors."]}, "run_times": {"this_property": ["Drawing of randomly displaced supercells: 1 s on 4 vCPUs (Intel Xeon).", "r²SCAN single point, 100 runs: from 7 s to 78 s (both of those: 30 atoms, 18 k-points) on 4 vCPUs, summing to 32 min.", "r²SCAN single point, 45 runs: from 7 s to 27 s (both of those: 50 atoms, 12 k-points) on 16 vCPUs, summing to 8.0 min.", "r²SCAN single point (50 atoms, 9 k-points): 3 s on one H100 GPU.", "r²SCAN DFPT permittivity and Born charges with their ground state (10 atoms, 5×5×5 k-mesh, further k-points of its own for the field's response): 36 s on 4 vCPUs (AMD EPYC 7R13).", "phono3py, harmonic phonons, after a fit of force constants to given forces (10 atoms, 1,089 q-points): 30 s on 16 vCPUs (AMD EPYC).", "phono3py, phonon Boltzmann transport by relaxation times with three-phonon scattering, after a fit of force constants to given forces (10 atoms, 1,089 q-points): 99 s on 16 vCPUs (AMD EPYC).", "Together these used 4.9 vCPU-hours and 3 s of an H100."]}}